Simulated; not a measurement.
{"formula": "Mg16Al12Si", "space_group": "Cm", "property": "electric field gradients and quadrupole couplings", "method": {"name": "r²SCAN", "program": "dft", "known_error": "In our tests on 74 crystals, 83 quadrupole couplings of various elements lay typically 10% from the measured ones, and within 25% four times in five, though small ones can be far off."}, "caution": "Some of these results are doubtful; see the notes after them.", "structure": {"cell": {"a": 10.401, "b": 14.545, "c": 9.001, "beta": 123.87}, "sites": [["Mg", "2a", 0, 0, 0], ["Mg", "2a", 0.0042, 0, 0.3508], ["Mg", "2a", 0.3151, 0, 0.0577], ["Mg", "2a", 0.3637, 0, 0.678], ["Mg", "4b", 0.0187, 0.3118, 0.6637], ["Mg", "4b", 0.0448, 0.3678, 0.357], ["Mg", "4b", 0.203, 0.2026, 0.0283], ["Mg", "4b", 0.3306, 0.3231, 0.3589], ["Mg", "4b", 0.3487, 0.3396, 0.7502], ["Mg", "4b", 0.4483, 0.1531, 0.9504], ["Al", "2a", 0.6436, 0, 0.1824], ["Al", "2a", 0.8223, 0, 0.5405], ["Al", "4b", 0.0976, 0.0934, 0.715], ["Al", "4b", 0.1843, 0.1865, 0.5301], ["Al", "4b", 0.2338, 0.4068, 0.991], ["Al", "4b", 0.2668, 0.0921, 0.3333], ["Al", "4b", 0.4988, 0.3128, 0.1625], ["Si", "2a", 0.6685, 0, 0.6965]], "relaxed_in": "r²SCAN", "starting_structure": "a calculated one from the Alexandria database"}, "values": {"sites": null}, "ground_state": {"method": "r²SCAN", "program": "dft", "energy_above_hull_meV_per_atom": 36, "magnetic_order": "none"}, "notes_on_the_results": {"notes": ["The gradients are for atoms at rest. Vzz is the tensor's principal value of largest size, in 10²¹ V/m², and η its asymmetry. C_Q is the size of eQVzz/h, for ²⁷Al, which has spin 5/2 and Q = +146.6 mb (Stone, IAEA, INDC(NDS)-0833, 2021). A site's number counts its element's sites in the structure's order. None is given as a value, since a gradient at Al didn't settle.", "The gradient at Al1 didn't settle, since its Vzz of about +0.23 changes by 0.10 on a coarser mesh of k-points.", "At Al2, Vzz = +0.67 towards a neighbouring Si and η = 0.29, so ²⁷Al has C_Q = 2.37 MHz and its highest NQR line at 0.698 MHz. A coarser mesh of k-points changes it by 8%.", "At Al3, Vzz = +0.34 at 90° to its shortest bond (to Al) and η = 0.59, so ²⁷Al has C_Q = 1.21 MHz and its highest NQR line at 0.343 MHz. A coarser mesh of k-points changes it by 9%.", "At Al4, Vzz = +0.54 at 87° to its shortest bond (to Al) and η = 0.73, so ²⁷Al has C_Q = 1.93 MHz and its highest NQR line at 0.535 MHz. A coarser mesh of k-points changes it by 10%.", "At Al5, Vzz = +0.88 at 75° to its shortest bond (to Al) and η = 0.37, so ²⁷Al has C_Q = 3.12 MHz and its highest NQR line at 0.913 MHz.", "At Al6, Vzz = −0.50 at 68° to its shortest bond (to Al) and η = 0.45, so ²⁷Al has C_Q = 1.77 MHz and its highest NQR line at 0.512 MHz.", "At Al7, Vzz = −0.36 at 74° to its shortest bond (to Al) and η = 0.53, so ²⁷Al has C_Q = 1.26 MHz and its highest NQR line at 0.361 MHz. A coarser mesh of k-points changes it by 12%.", "By Löwdin's projections, Al2's p orbital along the axis of Vzz holds 0.86 electrons, and the two across it 0.97 each on average; Al4's p orbital along the axis of Vzz holds 1.06 electrons, and the two across it 0.99 each on average; Al5's p orbital along the axis of Vzz holds 0.87 electrons, and the two across it 0.99 each on average. These counts move charge from anions to cations, so they compare only between sites with like neighbours, and to about 0.03 electron. In our tests an imbalance of under 0.2 electron followed the gradient poorly.", "Vzz at other sites: Mg1 −0.41, Mg2 −0.21, Mg3 +0.39, Mg4 +0.53, Mg5 −0.67 (with η = 0.86, so of unsure sign), Mg6 +0.73, Mg7 −0.42, Mg8 +0.17, Mg9 −0.40, Mg10 +0.49 (with η = 0.89, so of unsure sign), Si +0.82.", "At another element's site that isn't called unsure, a coarser mesh of k-points may change the gradient by up to a quarter, or by 0.04 × 10²¹ V/m² where it is small."]}, "run_times": {"this_property": ["r²SCAN single point with electric field gradients, 2 runs (29 atoms): 14 s (96 k-points) and 45 s (192 k-points) on 16 vCPUs.", "r²SCAN single point (29 atoms, 180 k-points): 38 s on 16 vCPUs (AMD EPYC).", "Together these used 26 vCPU-minutes."]}}